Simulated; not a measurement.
{"formula": "MgHfZrCu", "space_group": "P4mm", "property": "relaxed structure and formation energy", "method": {"name": "r²SCAN", "program": "dft", "known_error": "On alloys and other crystals with few anions or none in our tests, it missed measured formation enthalpies by 0.05 eV per atom and volumes by 1.5% on average. Its competing phases and elements may have used any of our builds. Put on one zero, their energies agreed within 0.13 meV per atom in nine of ten, but about one magnetic run in fifty ended in another state."}, "notes": ["A learned potential took the relaxation's first steps, and DFT finished it. No distortion of lower symmetry was looked for, except any that an order of spins or orbitals brings, so the crystal may be unstable against one.", "The values with spin–orbit coupling rest on a further run, with no atom moved. All the others leave it out.", "The hull is built from a list of measured and predicted phases of these elements, in the same method. Most of those were relaxed by a learned potential and then loosely by DFT, which in a few left the potential's cell as it was.", "In our tests the cohesive energies of 22 transition metals missed by 0.4 eV per atom on average, and a compound carries its elements' errors in proportion.", "The states at the Fermi level are averaged over about 0.1 eV.", "Our list of phases has no other structure of this formula, so none was compared."], "values": {"formation_energy_eV_per_atom": -0.098, "energy_above_hull_meV_per_atom": 14, "cohesive_energy_eV_per_atom": 4.51, "band_gap_eV": 0.0, "states_at_fermi_level_per_eV_per_atom": 0.37, "unenhanced_sommerfeld_coefficient_mJ_per_K2_per_mol_of_atoms": 0.87, "density_g_per_cm3": 7.54, "volume_Å3_per_atom": 19.68, "magnetic_order": "none", "formation_energy_with_spin_orbit_eV_per_atom": -0.1, "band_gap_with_spin_orbit_eV": 0.0, "states_at_fermi_level_with_spin_orbit_per_eV_per_atom": 0.37, "dimensions_of_bonding": 3, "is_polar": true, "nearest_neighbours_Å": {"Mg–Cu": 2.76, "Hf–Cu": 2.78, "Hf–Zr": 3.09}, "neighbours": {"Mg": "4 Cu at 2.76 Å, 4 Mg at 3.15 Å, 1 Hf at 3.29 Å and 4 Zr at 3.34 Å", "Hf": "4 Cu at 2.78 Å, 4 Zr at 3.09 Å and 4 Hf at 3.15 Å", "Zr": "4 Hf at 3.09 Å, 4 Zr at 3.15 Å and 4 Mg at 3.34 Å", "Cu": "4 Mg at 2.76 Å, 4 Hf at 2.78 Å and 4 Cu at 3.15 Å [distorted cuboctahedron]"}, "shortest_distances_of_other_pairs_Å": {"Zr–Cu": 3.8}, "lowest_mixture_of_other_formulas": [{"formula": "Hf2Cu", "space_group": "I4/mmm", "share_of_atoms": 0.375, "formation_energy_eV_per_atom": -0.153, "structure_is_from": "the Materials Project"}, {"formula": "MgZr", "space_group": "P4/nmm", "share_of_atoms": 0.375, "formation_energy_eV_per_atom": -0.023, "structure_is_from": "OQMD"}, {"formula": "MgZrCu2", "space_group": "Fm-3m", "share_of_atoms": 0.25, "formation_energy_eV_per_atom": -0.182, "structure_is_by_analogy": true}], "energy_above_that_mixture_meV_per_atom": 14}, "structure": {"cell": {"a": 3.153, "c": 7.918}, "sites": [["Mg", "1a", 0, 0, 0], ["Hf", "1a", 0, 0, 0.415], ["Zr", "1b", 0.5, 0.5, 0.6857], ["Cu", "1b", 0.5, 0.5, 0.2056]], "relaxed_in": "r²SCAN", "before_relaxation": {"source": "a calculated one from the Alexandria database", "space_group": "P4mm", "cell": {"a": 3.159, "c": 7.97}, "sites": [["Mg", "1a", 0, 0, 0], ["Hf", "1a", 0, 0, 0.4228], ["Zr", "1b", 0.5, 0.5, 0.691], ["Cu", "1b", 0.5, 0.5, 0.2082]]}}, "notes_on_the_results": {"notes": ["The formation energy is relative to hcp Mg, hcp Hf, ω-Zr (lower in r²SCAN than its usual form) and fcc Cu.", "No lower state came from starting with parallel or opposed spins."]}, "run_times": {"relaxation_and_ground_state": ["The learned potential PET-MAD, first guess at the structure, which DFT may not use (4 atoms): 10 s on 4 vCPUs (AMD EPYC).", "r²SCAN single point, 11 runs: from 7 s (4 atoms, 100 k-points, spin-polarised) to 31 s (8 atoms, 256 k-points, spin-polarised, light settings) on 4 vCPUs (AMD EPYC), summing to 2.7 min.", "r²SCAN relaxation (4 atoms, 486 k-points, 6 steps): 20 s on 4 vCPUs (AMD EPYC).", "r²SCAN relaxation (4 atoms, 2,700 k-points, 5 steps): 20 s on 16 vCPUs (AMD EPYC).", "r²SCAN single point with band energies (4 atoms, 588 k-points, bands at 256 k-points): 16 s on 4 vCPUs (AMD EPYC).", "r²SCAN single point with density of states (4 atoms, 2,000 k-points): 26 s on 4 vCPUs (AMD EPYC).", "r²SCAN+SOC single point with density of states (4 atoms, 2,000 k-points): 23 s on 16 vCPUs (AMD EPYC).", "Together these used 27 vCPU-minutes."]}}